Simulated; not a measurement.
{"formula": "K6ZnBi5", "space_group": "Pmmn", "property": "surface energy and work function", "of": {"face": "(0 0 1)", "termination": "K, with 2 Bi at 2.16 Å and 2 K at 3.35 Å beneath it as cut"}, "method": {"name": "r²SCAN+rVV10 on a slab", "program": "dft", "known_error": "In our r²SCAN tests, work functions were 0.2 eV too low on average and up to 0.7 (37 faces of 16 crystals), and five elements' mean surface energies within 21% of measurement; compounds' are untested."}, "notes": ["The surface stress is rough: in our test on one face of a metal, it went from 0.8 to 1.9 N/m with the mesh and the thickness.", "The cut isn't flat, but goes round some atoms.", "The cut breaks 14.4 K–K (4.31 to 4.55 Å) and 9.6 K–Bi (3.57 to 3.66 Å) bonds per nm², for the two new faces together.", "The slab is bare and stoichiometric. A learned potential (PET-OMat) chose its cut and starting positions, from which r²SCAN+rVV10 relaxed it. A reconstruction may have been missed, and no other thickness was tried.", "The values leave out spin–orbit coupling."], "caution": "Some of these results are doubtful; see the notes after them.", "values": {"surface_energy_J_per_m2": 0.3, "work_function_eV": 1.94, "tensile_surface_stress_averaged_over_directions_N_per_m": 0.1, "outer_atoms_move_out_from_slab_middle_A": {"K": -0.37}}, "structure": {"origin_choice": 2, "cell": {"a": 5.477, "b": 15.207, "c": 11.477}, "sites": [["K", "2a", 0.25, 0.25, 0.1072], ["K", "2a", 0.25, 0.25, 0.7532], ["K", "4e", 0.25, 0.1181, 0.4393], ["K", "4e", 0.25, 0.518, 0.8153], ["Zn", "2b", 0.25, 0.75, 0.4615], ["Bi", "2b", 0.25, 0.75, 0.6927], ["Bi", "4e", 0.25, 0.6016, 0.3316], ["Bi", "4e", 0.25, 0.6504, 0.0812]], "relaxed_in": "r²SCAN+rVV10", "starting_structure": "a calculated one from the Materials Project", "slab": {"atoms": 24, "thickness_A": 11.5, "surface_cell": {"a": 5.48, "b": 15.21, "gamma": 90.0}}}, "ground_state": {"method": "r²SCAN+rVV10", "program": "dft", "energy_above_hull_meV_per_atom": 0, "magnetic_order": "none"}, "notes_on_the_results": {"notes": ["The atoms of so soft a crystal can stay where the learned potential left them, with forces under the limit, so the outer atoms' moves are unsure.", "Another cut of this face gives 0.31 J/m².", "The remaining notes are on the crystal's structure and ground state.", "Spin–orbit coupling takes the ground state's density of states at the Fermi level from 0.21 to 0.15 per eV per atom."]}, "run_times": {"this_property": ["The learned potential PET-OMat, first guess at the structure, which DFT may not use (24 atoms): 8 s on 4 vCPUs (AMD EPYC).", "The learned potential PET-OMat, screening and relaxations of candidate slabs, 4 runs: from 33 s (at most 112 atoms, 1 face) to 6.5 min (at most 112 atoms, 13 faces) on 16 vCPUs (AMD EPYC), summing to 11 min.", "r²SCAN+rVV10 relaxation in a fixed cell, 5 runs (cell with vacuum): from 39 s (24 atoms, 21 k-points, 5 steps) to 2.0 min (48 atoms, 14 k-points, 5 steps) on 16 vCPUs (Intel Xeon), summing to 6.0 min.", "r²SCAN+rVV10 single point, 8 runs: from 40 s (24 atoms, 40 k-points, cell with vacuum) to 2.4 min (48 atoms, 30 k-points, cell with vacuum) on 16 vCPUs (Intel Xeon), summing to 9.7 min.", "Together these used 7.2 vCPU-hours.", "These runs were for 5 cuts of its faces together."]}}